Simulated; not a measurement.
{"formula": "Fr4KBr5", "space_group": "I4/m", "property": "band gap", "method": {"name": "HSE06, without phonons or spin–orbit coupling, but for the values that name the coupling", "program": "dft"}, "notes": ["The change that spin–orbit coupling makes to the gap is from HSE06 made self-consistent with it.", "The remaining notes are on the crystal's structure and ground state.", "Nearly all the compounds of Fr from which the hull is built are copies of like elements' compounds, so a missing competing phase is likelier than usual."], "values": {"band_gap_eV": 5.03, "gap_type": "direct", "valence_top_at": "Γ", "conduction_bottom_at": "Γ", "least_direct_gap_eV": 5.03, "band_gap_with_spin_orbit_eV": 4.79, "gap_type_with_spin_orbit": "indirect", "least_direct_gap_with_spin_orbit_eV": 4.86}, "structure": {"cell": {"a": 11.37, "c": 7.247}, "sites": [["Fr", "8h", 0.1976, 0.4088, 0], ["K", "2a", 0, 0, 0], ["Br", "2b", 0, 0, 0.5], ["Br", "8h", 0.0961, 0.7237, 0]], "relaxed_in": "r²SCAN+rVV10", "starting_structure": "a guess, made by putting other elements into another crystal's structure, with its cell estimated from like compounds, by learned potentials and a fit to DFT's volumes"}, "ground_state": {"method": "r²SCAN+rVV10", "program": "dft", "energy_above_hull_meV_per_atom": 59, "band_gap_eV": 4.35, "band_gap_with_spin_orbit_eV": 4.15, "magnetic_order": "none"}, "notes_on_the_results": {"on_the_method": {"known_error": "In our tests on ten ionic halides to which it gave 4 to 6 eV, HSE06 was 1.1 to 2.6 eV narrower than the measured band gap."}}, "run_times": {"this_property": ["HSE06 single point with band energies, 2 runs (10 atoms, 3×3×3 k-mesh): 17 s (bands at 1 k-point) and 42 s (bands at 4 k-points) on 32 vCPUs.", "HSE06+SOC single point with band energies (10 atoms, 3×3×3 k-mesh, bands at 1 k-point): 50 min on 16 vCPUs (AMD EPYC).", "Together these used 14 vCPU-hours."]}}